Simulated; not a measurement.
{"formula": "Mg2NbPd9", "space_group": "P4/mmm", "property": "relaxed structure and formation energy", "method": {"name": "r²SCAN", "program": "dft", "known_error": "On alloys and other crystals with few anions or none in our tests, it missed measured formation enthalpies by 0.05 eV per atom and volumes by 1.5% on average. Its competing phases and elements may have used any of our builds. Put on one zero, their energies agreed within 0.13 meV per atom in nine of ten, but about one magnetic run in fifty ended in another state."}, "notes": ["A learned potential took the relaxation's first steps, and DFT finished it. No distortion of lower symmetry was looked for, except any that an order of spins or orbitals brings, so the crystal may be unstable against one.", "The hull is built from a list of measured and predicted phases of these elements, in the same method. Most of those were relaxed by a learned potential and then loosely by DFT, which in a few left the potential's cell as it was.", "In our tests the cohesive energies of 22 transition metals missed by 0.4 eV per atom on average, and a compound carries its elements' errors in proportion.", "The states at the Fermi level are averaged over about 0.1 eV.", "A label such as Pd1 counts that element's sites, in the structure's order.", "The formation energy is relative to hcp Mg, bcc Nb and fcc Pd (ferromagnetic in r²SCAN, unlike the real metal; the moments lower that metal by about 10 meV per Pd atom).", "Our list of phases has no other structure of this formula, so none was compared."], "values": {"formation_energy_eV_per_atom": -0.489, "energy_above_hull_meV_per_atom": 17, "cohesive_energy_eV_per_atom": 4.39, "band_gap_eV": 0.0, "states_at_fermi_level_per_eV_per_atom": 0.64, "unenhanced_sommerfeld_coefficient_mJ_per_K2_per_mol_of_atoms": 1.5, "density_g_per_cm3": 9.99, "volume_Å3_per_atom": 15.23, "magnetic_order": "none", "dimensions_of_bonding": 3, "is_polar": false, "nearest_neighbours_Å": {"Nb–Pd": 2.74, "Pd–Pd": 2.74, "Mg–Pd": 2.76}, "neighbours": {"Mg": "12 Pd (4 at 2.76, 4 at 2.78 and 4 at 2.85 Å) [cuboctahedron]", "Nb": "12 Pd (8 at 2.74 and 4 at 2.78 Å) [cuboctahedron]", "Pd1": "8 Pd at 2.74 Å and 4 Nb at 2.78 Å [cuboctahedron]", "Pd2": "4 Mg at 2.76 Å and 8 Pd (4 at 2.78 and 4 at 2.81 Å) [cuboctahedron]", "Pd3": "4 Mg at 2.78 Å and 8 Pd (4 at 2.79 and 4 at 2.81 Å) [cuboctahedron]", "Pd4": "2 Nb at 2.74 Å, 8 Pd (2 at 2.74, 4 at 2.78 and 2 at 2.79 Å) and 2 Mg at 2.85 Å [cuboctahedron]"}, "shortest_distances_of_other_pairs_Å": {"Mg–Mg": 3.87, "Nb–Nb": 3.93, "Mg–Nb": 3.98}, "lowest_mixture_of_other_formulas": [{"formula": "MgNbPd6", "space_group": "P4/mmm", "share_of_atoms": 0.667, "formation_energy_eV_per_atom": -0.523, "structure_is_by_analogy": true}, {"formula": "MgPd3", "space_group": "I4/mmm", "share_of_atoms": 0.333, "formation_energy_eV_per_atom": -0.471, "structure_is_from": "the Materials Project"}], "energy_above_that_mixture_meV_per_atom": 17}, "structure": {"cell": {"a": 3.932, "c": 11.824}, "sites": [["Mg", "2g", 0, 0, 0.3362], ["Nb", "1a", 0, 0, 0], ["Pd", "1c", 0.5, 0.5, 0], ["Pd", "2e", 0, 0.5, 0.5], ["Pd", "2h", 0.5, 0.5, 0.3297], ["Pd", "4i", 0, 0.5, 0.1617]], "relaxed_in": "r²SCAN", "before_relaxation": {"source": "a calculated one from the Alexandria database", "space_group": "P4/mmm", "cell": {"a": 3.965, "c": 11.945}, "sites": [["Mg", "2g", 0, 0, 0.3362], ["Nb", "1a", 0, 0, 0], ["Pd", "1c", 0.5, 0.5, 0], ["Pd", "2e", 0, 0.5, 0.5], ["Pd", "2h", 0.5, 0.5, 0.3302], ["Pd", "4i", 0, 0.5, 0.1623]]}}, "notes_on_the_results": {"notes": ["No lower state came from starting with parallel or opposed spins."]}, "run_times": {"relaxation_and_ground_state": ["The learned potential PET-MAD, first guess at the structure, which DFT may not use (12 atoms): 9 s on 4 vCPUs (Intel Xeon).", "r²SCAN single point, 9 runs (12 atoms): from 12 s (243 k-points, light settings) to 25 s (243 k-points, spin-polarised, light settings) on 4 vCPUs (AMD EPYC), summing to 2.6 min.", "r²SCAN single point, 4 runs (spin-polarised, light settings): from 12 s (12 atoms, 243 k-points) to 22 s (24 atoms, 100 k-points) on 16 vCPUs (AMD EPYC), summing to 62 s.", "r²SCAN relaxation (12 atoms, 196 k-points, 5 steps): 15 s on 16 vCPUs (AMD EPYC).", "r²SCAN single point with band energies (12 atoms, 256 k-points, bands at 126 k-points): 15 s on 16 vCPUs (AMD EPYC).", "Together these used 36 vCPU-minutes."]}}